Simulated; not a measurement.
{"formula": "SrAlO(BO3)", "space_group": "Pccn", "property": "spin–orbit splittings at the band edges", "method": {"name": "r²SCAN with spin–orbit coupling", "program": "dft", "known_error": "In our tests on 11 semiconductors with no atom heavier than tellurium, r²SCAN's split-off energies were typically 5% under the measured ones (in Carrier and Wei, arXiv:cond-mat/0403409), while its gaps are usually too narrow, and its spin splittings have had only one test against measurement (Sakano et al., arXiv:1205.3005)."}, "notes": ["The bands, and so the gap, were made self-consistent with spin–orbit coupling, with no atom moved.", "The crystal has an inversion, which with time reversal keeps every level twofold, so no band's spins are split.", "The remaining notes are on the crystal's structure and ground state.", "A crystal with this formula and space group has been made, but this one began from another, predicted structure, and needn't have the same arrangement of atoms.", "The gap in r²SCAN is typically 20 to 30% too narrow, by our tests."], "structure": {"cell": {"a": 8.871, "b": 15.18, "c": 5.716}, "sites": [["Sr", "8e", 0.1148, 0.1483, 0.1064], ["Al", "8e", 0.2411, 0.551, 0.1368], ["B", "8e", 0.0223, 0.6419, 0.8777], ["O", "8e", 0.0787, 0.6154, 0.0925], ["O", "8e", 0.1003, 0.6207, 0.6754], ["O", "8e", 0.1096, 0.1875, 0.635], ["O", "8e", 0.2274, 0.0137, 0.8883]], "relaxed_in": "r²SCAN", "starting_structure": "a calculated one from the Open Quantum Materials Database"}, "values": {"r²SCAN_gap_without_the_coupling_eV": 5.37, "r²SCAN_gap_with_the_coupling_eV": 5.37, "valence_top_at": "Γ", "conduction_bottom_at": "Γ", "valence_spin_splitting_meV": 0, "valence_spin_splitting_coefficient_α_eV_Å": 0, "conduction_spin_splitting_meV": 0, "conduction_spin_splitting_coefficient_α_eV_Å": 0}, "ground_state": {"method": "r²SCAN", "program": "dft", "energy_above_hull_meV_per_atom": 1, "magnetic_order": "none"}, "notes_on_the_results": {"notes": ["Without the coupling, neither edge is a threefold level that lies clear of the other bands, so no split-off energy is given."]}, "run_times": {"this_property": ["r²SCAN+SOC single point with band energies (56 atoms, 12 k-points, with a search for the band edges over many further k-points): 35 s on 16 vCPUs (AMD EPYC)."]}}